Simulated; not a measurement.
{"formula": "LaFe4Sb12", "space_group": "Im-3", "property": "a calculation that gave no result", "of": "relaxed structure and ground state", "method": {"name": "r²SCAN", "program": "VASP 6.6.1", "in_general": "The crystal is relaxed with density functional theory in VASP, a plane-wave PAW code, using r²SCAN, a meta-GGA functional, with spin. DFT starts from a learned potential's guess (PET-MAD or PET-OMat) where that lies near the starting structure, and from the starting structure too where the guess goes far. A few collinear magnetic orders are tried wherever a moment survives, and the relaxation keeps the starting symmetry unless such an order lowers it. All this is at 0 K, for perfectly ordered crystals, without zero-point energy, spin–orbit coupling, a Hubbard U or long-range dispersion forces. VASP gives the energies, forces and stresses, and our own optimiser moves the atoms and the cell, with the stress corrected for the finite cutoff."}, "notes": ["Its times may leave out other runs that it had begun."], "structure": {"relaxed_in": null, "starting_structure": "a calculated one from the Materials Project", "before_relaxation": {"space_group": "Im-3", "cell": {"a": 9.139}, "sites": [["La", "2a", 0, 0, 0], ["Fe", "8c", 0.25, 0.25, 0.25], ["Sb", "24g", 0, 0.1626, 0.3357]]}}, "notes_on_the_results": {"notes": ["The electrons did not reach self-consistency."]}, "run_times": {"this_calculation": ["VASP, r²SCAN single point, 5 runs (17 atoms, light settings): from 9.9 min (3×3×3 k-mesh, spin-polarised) to 3.1 h (4×4×4 k-mesh, spin-polarised) on 4 vCPUs, summing to 5.4 h.", "VASP, r²SCAN single point, 12 runs (spin-polarised): from 16 min (17 atoms, 5×5×5 k-mesh) to 5.0 h (34 atoms, 54 k-points) on 16 vCPUs, summing to 22 h.", "The learned potential PET-OMat, finite-difference Hessian to precondition DFT's relaxation, 4 runs: from 8 s (34 atoms) to 12 s (17 atoms) on 4 vCPUs (AMD EPYC), summing to 37 s.", "VASP, r²SCAN relaxation, 3 runs (spin-polarised): from 42 min (17 atoms, 4×4×4 k-mesh, 5 steps) to 5.0 h (34 atoms, 32 k-points, 4 steps) on 16 vCPUs, summing to 7.9 h.", "VASP, r²SCAN relaxation (34 atoms, 32 k-points, spin-polarised, 6 steps): 5.4 h on 32 vCPUs (Intel Xeon).", "VASP, r²SCAN single point with band energies, with its SCF unconverged, 2 runs (34 atoms, 54 k-points, spin-polarised): 6.5 to 6.7 h each on 32 vCPUs (Intel Xeon).", "VASP, check of an input that wasn't run, unfinished: 2 s on 32 vCPUs (Intel Xeon).", "Together these used 1104 vCPU-hours."]}}